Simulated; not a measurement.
{"formula": "CuAu2F8", "space_group": "P-1", "property": "effective masses", "method": {"name": "r²SCAN+rVV10 without spin–orbit coupling or phonons, as the bare bands' conductivity masses, averaged over each edge's carriers at 300 K", "program": "The DFT code and BoltzTraP2 26.3.1"}, "notes": ["A carrier's mass is the harmonic mean over directions.", "The distance to the next band is the least at one k-point, among the states within 0.1 eV of the edge.", "A density-of-states mass is that of one band with both spins which would hold as many carriers.", "The moments are held in their order, which a real crystal may have lost at 300 K. Another order, even of nearly the same energy, can halve or double a heavy mass.", "Values are capped at 50 mₑ. A heavier mass is only rough, and the interpolation's noise can make it far too light.", "Coordinates of k are in the reciprocal axes of the conventional cell.", "The remaining notes are on the crystal's structure and ground state.", "Without a U, the gap in r²SCAN+rVV10 of a compound with moments on an open d shell can be several times too narrow.", "r²SCAN+rVV10 can choose the wrong magnetic order, or give one to a crystal that really has none."], "caution": "Some of these results are doubtful; see the notes after them.", "values": {"electron_mass_mₑ": 3.3, "electron_masses_by_direction_mₑ": {"at 13° from [10−1]": 1.7, "at 10° from [1−11]": 5.0, "at 19° from b": 9.4}, "electron_mass_within_layers_mₑ": 2.6, "electron_density_of_states_mass_mₑ": 3.6, "effective_density_of_conduction_states_at_300_K_per_cm3": 1.7e+20, "conduction_bottom_at": "near k = (0.18, 0.33, 0.23)", "distance_to_the_next_conduction_band_of_its_spin_eV": 0.62, "distance_to_the_conduction_bottom_of_the_other_spin_eV": 0.62, "hole_mass_mₑ": 4.7, "hole_masses_by_direction_mₑ": {"at 3° from [10−1]": 1.7, "at 21° from [1−10]": 22, "at 9° from [111]": "over 50"}, "hole_mass_within_layers_mₑ": 3.3, "hole_density_of_states_mass_mₑ": 7.2, "effective_density_of_valence_states_at_300_K_per_cm3": 4.9e+20, "valence_top_at": "zone-boundary point k = (0.5, 0, 0.5)", "distance_to_the_next_valence_band_of_its_spin_eV": 0.41, "distance_to_the_valence_top_of_the_other_spin_eV": 0.45}, "structure": {"cell": {"a": 5.362, "b": 5.16, "c": 5.606, "alpha": 84.06, "beta": 71.53, "gamma": 81.27}, "sites": [["Cu", "1a", 0, 0, 0], ["Au", "2i", 0.3525, 0.2544, 0.3249], ["F", "2i", 0.0626, 0.2495, 0.6335], ["F", "2i", 0.1114, 0.2735, 0.1198], ["F", "2i", 0.341, 0.7752, 0.981], ["F", "2i", 0.4089, 0.7532, 0.4833]], "relaxed_in": "r²SCAN+rVV10", "starting_structure": "a calculated one from the Alexandria database"}, "ground_state": {"method": "r²SCAN+rVV10", "program": "dft", "energy_above_hull_meV_per_atom": 15, "magnetic_order": "ferromagnetic", "kind_of_order_is_decided_in_this_method": false}, "notes_on_the_results": {"notes": ["Holes, whose edge lies at the zone-boundary point k = (0.5, 0, 0.5): 1.69 mₑ at 3° from [10−1], 22.0 at 21° from [1−10] and 190 at 9° from [111], with a harmonic mean of 4.66. Within the layers the mass runs from 1.69 mₑ at 2° from [10−1] to 51 at 4° from [101], with a harmonic mean of 3.27. Their density-of-states mass, that of one band with both spins which would hold as many carriers as all their valleys do, is 7.24 mₑ. At the edge's own wavevector, the next band of its spin lies 0.85 eV lower. Among the states within 0.1 eV of the edge, that vertical distance falls to about 0.41 eV. The other spin's edge lies about 0.45 eV lower.", "HSE06 puts the valence top near k = (0.25, 0.5, −0.08), so the holes' masses may differ from these.", "The gap of these bands, 1.02 eV, is well under HSE06's, 3.58, but HSE06 can overstate the gaps of such compounds, so either may be the nearer.", "The remaining notes are on the crystal's structure and ground state.", "The crystal lies 15 meV per atom above another structure of this formula, one built by analogy with a form of AgAu₂F₈, in space group P2_1/c.", "The magnetic order is undecided, since the lowest states are too close to rank with confidence.", "The gap depends on the order: in r²SCAN+rVV10 and on the same k-points, another state, with opposed spins and no net moment, has a gap that is 0.07 eV wider."], "on_the_method": {"known_error": "We have no test on magnets or on bands as narrow as its electrons' and holes', whose masses depend strongly on the functional, and whose real carriers often hop as small polarons."}}, "run_times": {"this_property": ["r²SCAN+rVV10 single point with band energies, 6 runs (11 atoms, 280 k-points, spin-polarised): from 16 s to 24 s (both of those: bands at 320 k-points) on 16 vCPUs (AMD EPYC), summing to 2.1 min.", "BoltzTraP2, band interpolation and Boltzmann transport (11 atoms, 3 bands, 721 irreducible k-points): 15 s on 4 vCPUs (AMD EPYC).", "Together these used 34 vCPU-minutes."]}}